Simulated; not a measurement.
{"formula": "TiV2O7", "space_group": "Pa-3", "property": "lattice thermal conductivity", "of": {"temperature_K": 300}, "method": {"name": "the phonons' Boltzmann equation by relaxation times, with three-phonon and isotope scattering, and wave-like tunnelling between branches, on forces from r²SCAN", "program": "The DFT code and phono3py 4.13, with our own scripts for the force constants", "known_error": "In our tests near 300 K, some in PBEsol, crystals that were too anharmonic for this method or had imaginary modes came out at 0.3 to 4 times the measured value."}, "notes": ["The crystal is taken as perfectly ordered, and any mixing of its elements on one kind of site, as in a solid solution, would usually lower the conductivity, and greatly if their masses differ widely.", "An element's sites are numbered in the order in which the structure lists them.", "The remaining notes are on the crystal's structure and ground state.", "In our tests on thirteen oxides of pentavalent V, the gap in r²SCAN was from 13% narrower than the measured one to 30% wider, and more often wider."], "caution": "Some of these results are doubtful; see the notes after them.", "structure": {"cell": {"a": 8.566}, "sites": [["Ti", "4a", 0, 0, 0], ["V", "8c", 0.3812, 0.3812, 0.3812], ["O", "4b", 0.5, 0.5, 0.5], ["O", "24d", 0.0643, 0.6933, 0.4013]], "relaxed_in": "r²SCAN", "starting_structure": "a calculated one from the Materials Project"}, "values": {"conductivity_W_per_m_K": null}, "ground_state": {"method": "r²SCAN", "program": "dft", "energy_above_hull_meV_per_atom": 0, "magnetic_order": "none"}, "notes_on_the_results": {"notes": ["The conductivity isn't settled, since the fitted force constants give imaginary phonons, among them one of 25i cm⁻¹ at R (in the Brillouin zone of Pa-3), with 77% of its kinetic energy on O (56% on O2 and 22% on O1) and 23% on V, so the crystal may be unstable at 0 K in this method, though the error from the fit or the k-points can be as large in a soft mode.", "With the imaginary modes simply left out, phono3py gives 1.6 W/(m K) at 300 K, as a mean over directions. That is by relaxation times and tunnelling, and without four-phonon scattering. It may be far off, and counts as no value. In our test in DFT, five real crystals with modes of up to 110i cm⁻¹ came out at 0.3 to 1.9 times their measured conductivities.", "In its harmonic spectrum, by frozen waves, a mode at Γ or on the zone's boundary is too soft, beside the calculation's noise, to be sure of its frequency or that it's real."]}, "run_times": {"this_property": ["Drawing of randomly displaced supercells: 3 s on 4 vCPUs (AMD EPYC).", "r²SCAN single point, 40 runs: from 10 s (120 atoms, 1 k-point) to 73 s (200 atoms, 4 k-points) on 16 vCPUs (AMD EPYC), summing to 16 min.", "r²SCAN DFPT permittivity and Born charges with their ground state (40 atoms, 32 k-points, further k-points of its own for the field's response): 4 s on one H100 GPU.", "phono3py, harmonic phonons, after a fit of force constants to given forces (40 atoms, 125 q-points): 71 s on 16 vCPUs (Intel Xeon).", "phono3py, phonon Boltzmann transport by relaxation times with three-phonon scattering, after a fit of force constants to given forces (40 atoms, 125 q-points): 1.8 min on 16 vCPUs (Intel Xeon).", "Together these used 5.1 vCPU-hours and 4 s of an H100."]}}